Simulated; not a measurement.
{"property": "migration barrier of a dopant or an impurity", "host": "YOF", "host_structure": "rhombohedral", "guest": "Sn", "defect": "interstitial Sn", "charge": 0, "unpaired_electrons": 0, "choice_of_charge": "A rough first look in r²SCAN tried the charges +4, +2 and 0. This one was taken as the lowest of those over part of the gap. It needn't be the stable one at a given Fermi level.", "definition": "The highest point of the lowest path that was found on which the guest can travel without end in at least one direction, counted from the defect's lowest form (a form is a relaxed local minimum), at a fixed charge and spin. As for diffusion in equilibrium, the path needn't pass through that form, though a guest that starts there has to get out of it first. The guest may take a host atom's site while that atom stays beside it (within 3.3 Å for the lowest form, unless the path has a lower one, and about 4.7 Å on the way, or 0.3 Å more in the larger cell). It leaves out the energy to form the defect, and any trapping at others.", "method": "Plane-wave PAW DFT in our DFT code, on the host's r²SCAN lattice, with the supercell fixed and all atoms free. Forms were relaxed from many starts and joined by climbing-image elastic bands, in r²SCAN at 420 eV, in 96 sites with one mean-value k-point. The search then went on from its low forms and hops in 288 sites with the Γ point. In all it took 257 relaxations and 226 bands in r²SCAN. r²SCAN's barrier is from single points on the deciding structures, at 520 eV with one mean-value k-point. HSE06's adds to each of those the change from r²SCAN to HSE06 in the 96-site cell, where both relaxed the forms and the bands. HSE06 had no search of its own. The barrier has no spin polarisation. Single points at 420 eV, with the searches' k-points, then tested the lowest form and the highest saddle against r²SCAN's triplet and, if that lay under 2.5 eV above, against a start with opposite spins. Warnings about magnetism can come from those. There is no zero-point, thermal, spin–orbit or added dispersion term.", "known_errors": "Against measured barriers of interstitials, r²SCAN missed 13 in covalent semiconductors, mostly silicon, by 0.11 eV on average (at worst 0.75 too low); 5 of H, Li and He in TiO₂, SnO₂ and In₂O₃ by 0.42 eV on average (at worst 1.15 too low); and 10 loosely measured ones, most in nitrides, by 0.43 eV on average (at worst 1.15 too low). HSE06 did about as well. None was of a halogen or in HfO₂, ZrO₂ or Al₂O₃, and a measured barrier can include trapping or be along a harder direction. The search can miss a lower form or path. A second one, with other random starts and twice the effort, moved 3 of 97 barriers by over 0.1 eV. VASP, on the same structures, came within 0.02 eV of 18 r²SCAN barriers of closed-shell defects in hosts with a gap, on average, and 0.11 at worst.", "doubts": ["Some of these results are doubtful; see the notes after them."], "migration_barrier_eV": {"r2SCAN": 0.95, "HSE06": null}, "r2SCAN_barrier_is_for_travel": "within the (0 0 1) plane", "why_null": {"HSE06": "The lowest form slid away in the smaller cell, where HSE06's change is taken."}, "directions": {"about": "These are r²SCAN's as relaxed, and those by extent count from form A. Directions and planes are in the conventional cell, and stand for their equivalents, which together may span more dimensions than one path does. All but the lowest had a lighter search, and so are upper bounds.", "r2SCAN_barriers_by_extent_of_travel_eV": {"within the (0 0 1) plane": 0.96, "in all three dimensions": 1.91}}, "path": {"about": "Structures and energies here are r²SCAN's as relaxed, before the final single points, and energies count from form A. A letter stands for all of a form's copies by symmetry, and a hop may be taken either way. Up to five of the lowest forms are listed, with those on the path. Other atoms than those named may lie well off their sites.", "forms": {"A": {"r2SCAN_energy_eV": 0.0, "is": "Sn between the sites, with a displaced F atom 3.6 Å from it. Nearest to the guest are 1 O at 2.18 Å, 2 F at 2.31 to 2.34 Å and 1 O at 2.56 Å."}, "B": {"r2SCAN_energy_eV": 0.05, "is": "Sn between the sites, with a displaced F atom 3.0 Å from it. Nearest to the guest are 1 O at 2.19 Å, 3 F at 2.36 to 2.68 Å and 1 O at 2.71 Å."}, "C": {"r2SCAN_energy_eV": 0.23, "is": "Sn between the sites, with a displaced F atom 2.9 Å from it, and a host atom on another element's site. Nearest to the guest are 1 O at 2.08 Å and 2 F at 2.33 to 2.46 Å."}, "D": {"r2SCAN_energy_eV": 0.26, "is": "Sn 0.9 Å from a site of Y, with a displaced Y atom 3.0 Å from it. Nearest to the guest are 3 O at 2.16 to 2.30 Å and 1 F at 2.67 Å."}, "E": {"r2SCAN_energy_eV": 0.28, "is": "Sn between the sites. Nearest to the guest are 2 O at 2.29 to 2.43 Å, 3 F at 2.41 to 2.53 Å, 2 F at 2.80 to 2.81 Å and 1 Y at 2.85 Å."}, "F": {"r2SCAN_energy_eV": 0.29, "is": "Sn between the sites. Nearest to the guest are 2 O at 2.35 Å, 2 F at 2.44 Å and 4 F at 2.74 to 2.76 Å."}, "G": {"r2SCAN_energy_eV": 0.65, "is": "Sn 0.3 Å from a site of F, with a displaced F atom 4.5 Å from it. Nearest to the guest are 2 O at 2.25 to 2.30 Å, 1 Y at 2.68 Å and 2 F at 2.74 to 2.76 Å."}, "H": {"r2SCAN_energy_eV": 0.82, "is": "Sn between the sites, with a displaced F atom 4.8 Å from it. Nearest to the guest are 2 O at 2.14 to 2.26 Å."}}, "hops": [{"hop": 1, "between": ["A", "B"], "largest_moves": "F by 2.0 Å", "r2SCAN_energies_along_it_eV": [0.0, 0.06, 0.17, 0.19, 0.14, 0.07, 0.05]}, {"hop": 2, "between": ["F", "A"], "largest_moves": "F by 2.4 Å, F by 2.1 Å and Sn by 0.5 Å", "r2SCAN_energies_along_it_eV": [0.29, 0.31, 0.29, 0.35, 0.37, 0.29, 0.19, 0.1, 0.0]}, {"hop": 3, "between": ["A", "G"], "largest_moves": "Sn by 1.8 Å", "r2SCAN_energies_along_it_eV": [0.0, 0.16, 0.59, 0.96, 0.85, 0.74, 0.65], "is_the_highest": true}, {"hop": 4, "between": ["G", "H"], "largest_moves": "F by 1.1 Å and Sn by 0.9 Å", "r2SCAN_energies_along_it_eV": [0.65, 0.75, 0.94, 0.83, 0.82]}], "a_sequence_of_hops_that_repeats": [1, 2, 2, 3, 4, 4, 3, 1], "at_the_highest_saddle": "Nearest to the guest are 1 O at 2.13 Å and 1 F at 2.22 Å."}, "r2SCAN_as_relaxed_by_sites_in_the_supercell_eV": {"96": 1.68, "288": 0.95, "96, for the larger cell's form and saddle": 0.97}, "structures": {"about": "The cells are the host's r²SCAN ones. The atoms are those within 4.5 Å of the guest, in Å from it, as r²SCAN relaxed them. The saddle needn't lie beside the lowest form.", "space_group": "R-3m (166)", "conventional_cell_ang": [[3.796, 0.0, 0.0], [-1.898, 3.288, 0.0], [0.0, 0.0, 18.905]], "supercell_ang": [[15.185, 0.0, 0.0], [7.593, 13.151, 0.0], [0.0, 0.0, 18.905]], "lowest_form": ["Sn 0.00 0.00 0.00", "O 0.12 -0.30 2.16", "F -1.44 -1.76 0.41", "F 0.66 2.19 0.50", "O 0.36 -0.14 -2.53", "F 0.48 -2.52 -0.97", "F 2.46 1.00 -0.94", "Y -1.66 1.17 2.01", "Y -1.54 -1.44 -2.04", "F 2.50 -1.38 0.71", "Y 0.55 2.15 -2.00", "Y 0.48 -2.52 1.70", "Y 2.42 0.98 1.71", "Y 2.34 -1.27 -1.83", "F 0.40 1.99 3.04", "F -3.30 2.01 0.58", "O -3.36 -0.20 2.25", "O -3.31 -0.16 -2.41", "O -1.44 3.05 -2.39", "F -3.40 -2.41 -0.90", "O -1.55 3.32 2.26", "Y -3.36 2.02 -1.85", "F 0.47 4.24 -0.88", "Y -3.33 -2.40 1.67", "O -1.44 -3.53 2.28", "Y 0.41 -0.10 4.46"], "highest_saddle": ["Sn 0.00 0.00 0.00", "O 0.92 -0.48 -1.86", "F -0.85 -1.69 1.16", "Y -1.13 -1.87 -1.65", "Y 1.30 1.99 -1.43", "F 0.90 -2.61 -0.37", "Y -0.96 0.54 2.60", "F 1.57 2.17 0.94", "O 1.12 -0.38 2.85", "F 3.04 0.63 -0.45", "F -2.63 1.65 1.12", "O -0.80 2.73 -1.84", "Y -2.72 1.62 -1.33", "F 2.89 -1.58 1.11", "O -2.85 -0.56 -2.01", "Y 2.95 -1.59 -1.30", "Y 1.01 -2.66 2.30", "Y 2.94 0.67 2.19", "F -2.76 -2.74 -0.33", "O -0.78 2.75 2.79", "O -2.90 -0.49 2.80", "F -0.87 -1.57 3.69", "O 1.14 1.73 -3.62", "O -0.88 -1.67 -3.77", "F 1.09 4.05 -0.45", "Y 1.04 -0.48 -4.19", "Y -2.73 -2.69 2.28"]}, "notes_on_the_results": {"doubts": ["The r²SCAN search in the smaller supercell gave a path whose top lies 0.5 eV above this path's highest saddle in that same cell. The larger one's search is lighter, so a still lower path is likelier than usual.", "In r²SCAN another form that isn't compact lies up to 0.6 eV below the one that the barrier counts from. It isn't the zero here, so the barrier may be too low by that much, or the defect may break up before it travels.", "In r²SCAN the search met a form with two or more host atoms on other elements' sites, 2.4 eV under the path's top. It doesn't follow such forms, and a path through them could be lower.", "The lowest form's or the saddle's largest moves, in the smaller cell and then in HSE06, add up to over 0.8 Å, so HSE06's value is less sure."]}, "warnings_in_any_run_including_those_set_aside": {"cutoff_below_recommended": "The cutoff of 420 eV is below the recommended 500 eV.", "barrier_in_doubt": "The path is highest at an end point, so it has no barrier, to the accuracy of force_tolerance.", "neb_end_point": "The last end point has a residual force of 0.112 eV/Å, so the barrier from this end point is underestimated.", "changed_orbitals": "An atom's p, d or f electrons moved to other orbitals or atoms between two SCF runs.", "neb_electronic_states": "The barrier may be based on energies from two different electronic states.", "lost_moment": "An atom or the cell lost its initial magnetic moment."}, "run_times": ["a first look at one charge, with several r²SCAN relaxations side by side, in our DFT code (97 atoms): 304 s on 16 vCPUs (AMD EPYC).", "a stretch of the search, which is many r²SCAN relaxations and elastic bands, in our DFT code, 12 runs (97 to 289 atoms): 900 to 6,994 s each on 16 vCPUs (AMD EPYC, Intel Xeon).", "r²SCAN single point, in our DFT code, 2 runs (97 atoms): 21 to 22 s each on 16 vCPUs (AMD EPYC).", "r²SCAN single point, at the higher cutoff and on the finer mesh, in our DFT code, 5 runs (289 atoms): 101 to 349 s each on 16 vCPUs (AMD EPYC).", "relaxations in r²SCAN and then in HSE06, in our DFT code, 2 runs (97 atoms): 119 to 144 s each on 16 vCPUs (AMD EPYC).", "elastic bands in r²SCAN and then in HSE06, with their ends' relaxations, in our DFT code, 3 runs (97 atoms): 503 to 1,287 s each on 16 vCPUs (AMD EPYC).", "HSE06 single point, in our DFT code (97 atoms): 86 s on 16 vCPUs (AMD EPYC).", "r²SCAN single points that test a closed shell against spin-polarised states, in our DFT code (289 atoms): 450 s on 16 vCPUs (AMD EPYC).", "r²SCAN and HSE06 single points that test a closed shell against spin-polarised states, in our DFT code, 2 runs (97 atoms): 539 to 583 s each on 16 vCPUs (AMD EPYC)."]}